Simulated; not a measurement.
{"formula": "MnRuRhSn", "space_group": "F-43m", "property": "band gap", "method": {"name": "HSE06, without phonons or spin–orbit coupling", "program": "dft", "known_error": "In our tests HSE06 closed several narrow gaps, of up to 0.3 eV, and an optical one of 0.75 eV. A zero can also be false where the real crystal has a lower symmetry."}, "notes": ["The remaining notes are on the crystal's structure and ground state.", "r²SCAN can give a metal moments that are too large, or that the real one lacks, and can choose the wrong order."], "caution": "The crystal's structure or ground state is in some doubt; see the notes after the results.", "structure": {"cell": {"a": 6.235}, "sites": [["Mn", "4a", 0, 0, 0], ["Ru", "4c", 0.25, 0.25, 0.25], ["Rh", "4d", 0.75, 0.75, 0.75], ["Sn", "4b", 0.5, 0.5, 0.5]], "relaxed_in": "r²SCAN", "starting_structure": "a calculated one from the Alexandria database"}, "values": {"band_gap_eV": 0.0}, "ground_state": {"method": "r²SCAN", "program": "dft", "energy_above_hull_meV_per_atom": 11, "band_gap_eV": 0.0, "band_gap_with_spin_orbit_eV": 0.0, "magnetic_order": "antiferromagnetic"}, "notes_on_the_results": {"notes": ["The remaining notes are on the crystal's structure and ground state.", "In its magnetic order, a distortion shifts atoms by up to 0.01 Å, which is averaged out in the structure that is given."]}, "run_times": {"this_property": ["HSE06 single point with band energies (8 atoms, 108 k-points, bands at 4 k-points, spin-polarised): 33 s on 16 vCPUs (AMD EPYC).", "HSE06 single point (8 atoms, 108 k-points, spin-polarised): 21 s on 16 vCPUs (AMD EPYC).", "Together these used 14 vCPU-minutes."]}}